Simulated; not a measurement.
{"formula": "Sr2ScSbO6", "space_group": "P2_1/c", "property": "Raman spectrum", "method": {"name": "harmonic modes at Γ, from force constants, Born charges and Raman tensors by perturbation theory in r²SCAN, with Placzek's formula for a powder's areas at 532 nm and 300 K, off resonance", "program": "The DFT code, with our own scripts for the modes, their symmetries and their areas", "known_error": "In our tests on 40 insulators, half of 110 measured Raman lines were met within 1.4%, and nine in ten within 7%; the line of largest area was the one that is measured strongest in 8 of 10 crystals (whose spectra we took from memory), and no efficiency was set against a measured one."}, "notes": ["Strongest means of largest area. Widths aren't calculated, and a narrow line may stand taller.", "Only a few kinds of bond are examined in naming a mode's motion, so it may also stretch others.", "The values leave out spin–orbit coupling.", "The remaining notes are on the crystal's structure and ground state.", "The gap in r²SCAN is typically 20 to 30% too narrow, by our tests."], "structure": {"cell": {"a": 5.7, "b": 5.689, "c": 9.848, "beta": 125.3}, "sites": [["Sr", "4e", 0.254, 0.0167, 0.7503], ["Sc", "2a", 0, 0, 0], ["Sb", "2d", 0.5, 0, 0.5], ["O", "4e", 0.2001, 0.0074, 0.2568], ["O", "4e", 0.2641, 0.7212, 0.0296], ["O", "4e", 0.3098, 0.2333, 0.0297]], "relaxed_in": "r²SCAN", "starting_structure": "a calculated one from the Materials Project"}, "values": {"lines_allowed_by_symmetry": 24, "strongest_line_cm-1": 778, "strongest_line_percent_of_area": 27, "strongest_line_efficiency_1e-9_per_cm_per_sr": 76, "total_efficiency_1e-9_per_cm_per_sr": 280, "lines": [{"frequency_cm-1": 71, "symmetry": "Ag", "area_percent_of_strongest": 4, "kinetic_energy_and_motion": "Sr 54%, O 46%"}, {"frequency_cm-1": 90, "symmetry": "Bg", "area_percent_of_strongest": 30, "kinetic_energy_and_motion": "O 90%"}, {"frequency_cm-1": 98, "symmetry": "Bg", "area_percent_of_strongest": 10, "kinetic_energy_and_motion": "O 91%"}, {"frequency_cm-1": 111, "symmetry": "Ag", "area_percent_of_strongest": 2, "kinetic_energy_and_motion": "Sr 57%, O 43%"}, {"frequency_cm-1": 116, "symmetry": "Bg", "area_percent_of_strongest": 2, "kinetic_energy_and_motion": "Sr 96%"}, {"frequency_cm-1": 136, "symmetry": "Ag", "area_percent_of_strongest": 3, "kinetic_energy_and_motion": "Sr 98%"}, {"frequency_cm-1": 140, "symmetry": "Bg", "area_percent_of_strongest": 10, "kinetic_energy_and_motion": "Sr 89%"}, {"frequency_cm-1": 160, "symmetry": "Ag", "area_percent_of_strongest": 13, "kinetic_energy_and_motion": "Sr 81%, O 19%"}, {"frequency_cm-1": 167, "symmetry": "Bg", "area_percent_of_strongest": "<1", "kinetic_energy_and_motion": "Sr 88%"}, {"frequency_cm-1": 204, "symmetry": "Ag", "area_percent_of_strongest": 20, "kinetic_energy_and_motion": "O 92%"}, {"frequency_cm-1": 242, "symmetry": "Ag", "area_percent_of_strongest": 3, "kinetic_energy_and_motion": "O 99%"}, {"frequency_cm-1": 277, "symmetry": "Bg", "area_percent_of_strongest": "<1", "kinetic_energy_and_motion": "O 95%"}, {"frequency_cm-1": 330, "symmetry": "Ag", "area_percent_of_strongest": "<1", "kinetic_energy_and_motion": "O 100%"}, {"frequency_cm-1": 358, "symmetry": "Bg", "area_percent_of_strongest": "<1", "kinetic_energy_and_motion": "O 99%"}, {"frequency_cm-1": 399, "symmetry": "Bg", "area_percent_of_strongest": 8, "kinetic_energy_and_motion": "O 99%"}, {"frequency_cm-1": 409, "symmetry": "Ag", "area_percent_of_strongest": 5, "kinetic_energy_and_motion": "O 100%"}, {"frequency_cm-1": 417, "symmetry": "Ag", "area_percent_of_strongest": 23, "kinetic_energy_and_motion": "O 100%"}, {"frequency_cm-1": 443, "symmetry": "Bg", "area_percent_of_strongest": 6, "kinetic_energy_and_motion": "O 100%"}, {"frequency_cm-1": 563, "symmetry": "Ag", "area_percent_of_strongest": 65, "kinetic_energy_and_motion": "O 100%; stretches Sb–O and Sc–O"}, {"frequency_cm-1": 563, "symmetry": "Bg", "area_percent_of_strongest": 65, "kinetic_energy_and_motion": "O 100%; stretches Sb–O and Sc–O"}, {"frequency_cm-1": 566, "symmetry": "Ag", "area_percent_of_strongest": 1, "kinetic_energy_and_motion": "O 100%; stretches Sb–O and Sc–O"}, {"frequency_cm-1": 725, "symmetry": "Bg", "area_percent_of_strongest": "<1", "kinetic_energy_and_motion": "O 99%; stretches Sb–O and Sc–O"}, {"frequency_cm-1": 760, "symmetry": "Bg", "area_percent_of_strongest": "<1", "kinetic_energy_and_motion": "O 100%; stretches Sb–O and Sc–O"}, {"frequency_cm-1": 778, "symmetry": "Ag", "area_percent_of_strongest": 100, "kinetic_energy_and_motion": "O 100%; stretches Sb–O and Sc–O"}], "optical_modes_by_where_symmetry_allows_them": {"Raman": "12Ag + 12Bg", "infrared": "17Au + 16Bu"}, "mean_electronic_permittivity": 3.9}, "ground_state": {"method": "r²SCAN", "program": "dft", "energy_above_hull_meV_per_atom": 0, "magnetic_order": "none"}, "notes_on_the_results": {"notes": ["In the vibration at 778 cm⁻¹, with the largest move of an atom taken as 0.1 Å, the first-order changes of length include +0.10 Å for Sb–O (1.98 Å long) and −0.10 Å for Sc–O (2.09 Å long).", "For the three strongest lines, the sites with at least 15% of the kinetic energy are: O2 (34%), O3 (33%) and O1 (33%) in the Ag line at 778 cm⁻¹; O3 (50%) and O2 (50%) in the Bg line at 563 cm⁻¹; O1 (67%), O2 (17%) and O3 (16%) in the Ag line at 563 cm⁻¹. An element's sites are numbered in the structure's order.", "A separate calculation of its harmonic spectrum, by frozen waves, found no imaginary mode at its own wavevectors."]}, "run_times": {"this_property": ["r²SCAN DFPT Γ-point phonons, permittivity and Born charges with their ground state (20 atoms, 36 k-points, further k-points of its own for the field's response): 43 s on 16 vCPUs (AMD EPYC).", "r²SCAN DFPT Raman tensors and χ⁽²⁾ with their ground state (20 atoms, 18 k-points, 48-point k-mesh for the density and further k-points of its own for the field's response): 62 s on 16 vCPUs (AMD EPYC).", "Together these used 28 vCPU-minutes."]}}